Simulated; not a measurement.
{"material": "amorphous Sr₀.₆Zr₀.₄O₁.₀₂N₀.₂₅ on GaN", "family": "amorphous insulators on GaN and silicon carbide", "design": {"channel": "GaN", "host": "Sr", "guest": "Zr", "share": 0.4, "nitrogen": 0.2}, "what": "one cell of amorphous Sr₀.₆Zr₀.₄O₁.₀₂N₀.₂₅", "formula": "Sr27Zr18N12O45", "method": "Quenched from the melt with the learned potential PET-MAD, which also gave the vibrations, and relaxed with its cell in r²SCAN (our DFT code). The gap with vibrations is from one snapshot, so its difference from the gap at rest is noisy. A gap is at Γ. It passes over one filled level for every 20 anions, and up to as many empty ones that are spread over fewer than ten atoms. The optical permittivity is from r²SCAN in VASP.", "check_against_measurements": {"summary": "Barriers for holes were compared with 18 photoemission values from three groups, mostly of simple oxides on GaN. A change of insulator within one group's values was 0.63 eV off, against 1.03 eV for predicting no change, but among the metal oxides alone it was hardly better than predicting no change. Barriers for electrons failed the same check (1.6 eV off, no better than no change), and oxynitrides, the interface's own dipole and the other properties are unchecked.", "properties": {"barrier for holes": {"bar": "missed, with an error in a change of 0.63 eV, where 0.5 was allowed and predicting no change gives 1.03", "least_change_taken_as_resolved": "0.65 eV"}}, "failed": {"barrier for electrons": "an error in a change of 1.63 eV, against a bar of 0.50 and 1.60 for predicting no change"}}, "known_limit": "Against 12 measured cases on GaN and SiC, ten of this method's conduction edges were within about 0.8 eV, as often high as low. MgO's was about 3 eV too low, and that of an oxide of Al and Ti 1.5 eV too high. So a change in the barrier for electrons between insulators was no better than predicting none.", "caveats": ["By our own rule, a cell is partly crystallised if its cations' strongest Bragg peak is over half a perfect crystal's. Glassy ones have 0.15 to 0.4 of it, and some lie between.", "The hybrid's gaps of these glasses can miss those of real films by about 2 eV either way. Silica's is 9.9 eV against a measured 8.9 (Afanas'ev and Stesmans, 2000), and MgO's barriers on GaN are 2.3 eV for holes and 0.1 for electrons, against a measured 1.2 and 2.8 (Supardan and colleagues, 2019)."], "quench_ps": 13.8, "partly_crystallised": false, "density_g_cm3": 4.626, "optical_permittivity_zz": 4.033, "gap_ev": {"r2scan": 2.562, "hse06": 3.294, "dielectric_dependent_pbe0": 4.003, "dielectric_dependent_pbe0_with_vibrations": 3.738}, "cations": {"Sr": {"anions_around": 5.63, "median_bond_angstrom": 2.554}, "Zr": {"anions_around": 5.389, "median_bond_angstrom": 2.104}}, "largest_force_left_ev_angstrom": 0.042, "structure_from_learned_potential": {"lattice_angstrom": [[12.168, 0.0, 0.0], [0.0, 12.168, 0.0], [0.0, 0.0, 12.168]], "sites_fractional": [["Sr", 0.9217, 0.1419, 0.0172], ["O", 0.9756, 0.0282, 0.6315], ["Sr", 0.3827, 0.7862, 0.4985], ["Zr", 0.6265, 0.7706, 0.6267], ["Zr", 0.3442, 0.2935, 0.1483], ["O", 0.0817, 0.5796, 0.979], ["O", 0.8714, 0.4554, 0.422], ["Sr", 0.3662, 0.6984, 0.7522], ["O", 0.2716, 0.0793, 0.6386], ["O", 0.2467, 0.1395, 0.4261], ["N", 0.9703, 0.2583, 0.2255], ["Sr", 0.1187, 0.9289, 0.7683], ["O", 0.8964, 0.8413, 0.3141], ["N", 0.6904, 0.6755, 0.7591], ["O", 0.4438, 0.6488, 0.3348], ["Sr", 0.171, 0.2635, 0.6498], ["Zr", 0.5914, 0.6239, 0.4179], ["Sr", 0.8746, 0.8906, 0.5019], ["Sr", 0.859, 0.6083, 0.6556], ["Sr", 0.6171, 0.0264, 0.4811], ["O", 0.885, 0.2594, 0.6828], ["Zr", 0.9556, 0.8832, 0.9911], ["O", 0.5107, 0.1384, 0.64], ["O", 0.5525, 0.8677, 0.0658], ["Zr", 0.7384, 0.3262, 0.0404], ["O", 0.6903, 0.4123, 0.721], ["N", 0.2184, 0.3161, 0.25], ["O", 0.0567, 0.2527, 0.4809], ["Zr", 0.9309, 0.1581, 0.5273], ["Sr", 0.5271, 0.8347, 0.2724], ["N", 0.1548, 0.0479, 0.2441], ["Zr", 0.6078, 0.5537, 0.8445], ["Sr", 0.7607, 0.8389, 0.1841], ["Sr", 0.8795, 0.5714, 0.0089], ["Zr", 0.824, 0.3505, 0.8083], ["Zr", 0.3341, 0.0659, 0.2982], ["O", 0.3106, 0.6907, 0.0897], ["Sr", 0.6892, 0.8186, 0.9035], ["Sr", 0.5731, 0.0621, 0.1077], ["O", 0.1147, 0.8251, 0.3874], ["Sr", 0.0908, 0.4063, 0.0967], ["O", 0.1493, 0.3812, 0.8054], ["N", 0.777, 0.1729, 0.466], ["Sr", 0.8718, 0.6471, 0.3565], ["O", 0.731, 0.4091, 0.2008], ["O", 0.0561, 0.021, 0.9353], ["N", 0.5117, 0.6682, 0.9252], ["O", 0.2527, 0.5695, 0.8398], ["Zr", 0.17, 0.7302, 0.9914], ["Sr", 0.1527, 0.9866, 0.5008], ["Zr", 0.0895, 0.5334, 0.8131], ["O", 0.5752, 0.8135, 0.4605], ["N", 0.1001, 0.8247, 0.1128], ["Zr", 0.3821, 0.1755, 0.5305], ["Zr", 0.4238, 0.777, 0.0051], ["Sr", 0.3303, 0.4584, 0.3755], ["O", 0.4834, 0.8468, 0.6803], ["O", 0.8294, 0.9668, 0.9134], ["O", 0.703, 0.198, 0.1427], ["Sr", 0.2472, 0.7302, 0.2713], ["Sr", 0.552, 0.2661, 0.7944], ["O", 0.7238, 0.6627, 0.5176], ["N", 0.7342, 0.2312, 0.8897], ["O", 0.049, 0.7869, 0.8828], ["O", 0.9825, 0.0516, 0.3992], ["O", 0.3528, 0.903, 0.3268], ["O", 0.9199, 0.9757, 0.136], ["O", 0.9534, 0.5194, 0.1981], ["Sr", 0.8027, 0.0625, 0.7486], ["O", 0.9212, 0.4957, 0.813], ["Sr", 0.5957, 0.2824, 0.3092], ["Sr", 0.4071, 0.0096, 0.7532], ["O", 0.2834, 0.3801, 0.0192], ["Sr", 0.5734, 0.5412, 0.1445], ["N", 0.2964, 0.8416, 0.9114], ["Sr", 0.4922, 0.4499, 0.6079], ["O", 0.4661, 0.4577, 0.8032], ["O", 0.4952, 0.6375, 0.5778], ["O", 0.4594, 0.3888, 0.2146], ["Sr", 0.8233, 0.0993, 0.276], ["O", 0.7213, 0.9096, 0.6371], ["O", 0.082, 0.5995, 0.665], ["Zr", 0.1052, 0.201, 0.3167], ["O", 0.8391, 0.7635, 0.0206], ["O", 0.3524, 0.257, 0.8114], ["O", 0.6726, 0.6675, 0.274], ["N", 0.6844, 0.4724, 0.9702], ["Zr", 0.0395, 0.9154, 0.255], ["O", 0.344, 0.3363, 0.5442], ["N", 0.4642, 0.1361, 0.3933], ["Sr", 0.2172, 0.0132, 0.0483], ["O", 0.2223, 0.6179, 0.4399], ["O", 0.8964, 0.3498, 0.9918], ["Sr", 0.7499, 0.3622, 0.5343], ["O", 0.6568, 0.985, 0.2718], ["O", 0.2086, 0.8122, 0.6158], ["N", 0.3803, 0.1269, 0.1423], ["Zr", 0.882, 0.3958, 0.2714], ["O", 0.5874, 0.4549, 0.4351], ["Zr", 0.1182, 0.7012, 0.5328], ["Zr", 0.3124, 0.4043, 0.8621], ["O", 0.9563, 0.7186, 0.5245]]}, "structure_after_r2scan": {"lattice_angstrom": [[12.174, -0.031, -0.171], [-0.031, 11.896, 0.024], [-0.171, 0.024, 12.138]], "sites_fractional": [["Sr", 0.9372, 0.1381, 0.0091], ["O", 0.9791, 0.0307, 0.6216], ["Sr", 0.3833, 0.8459, 0.5302], ["Zr", 0.6287, 0.7731, 0.6348], ["Zr", 0.3418, 0.2872, 0.1312], ["O", 0.0904, 0.5658, 0.9771], ["O", 0.8622, 0.4653, 0.4544], ["Sr", 0.3703, 0.6917, 0.7534], ["O", 0.311, 0.034, 0.6146], ["O", 0.225, 0.1561, 0.4349], ["N", 0.9592, 0.255, 0.2067], ["Sr", 0.1222, 0.9133, 0.7693], ["O", 0.8884, 0.8473, 0.3139], ["N", 0.6928, 0.6708, 0.7638], ["O", 0.4316, 0.6534, 0.3356], ["Sr", 0.1432, 0.4019, 0.5497], ["Zr", 0.5763, 0.6382, 0.4231], ["Sr", 0.8687, 0.8929, 0.5029], ["Sr", 0.8564, 0.5956, 0.6458], ["Sr", 0.6127, 0.0372, 0.4848], ["O", 0.8831, 0.2638, 0.6741], ["Zr", 0.9538, 0.8744, 0.9883], ["O", 0.5099, 0.1713, 0.6473], ["O", 0.5479, 0.8688, 0.0648], ["Zr", 0.7716, 0.3288, 0.0594], ["O", 0.6936, 0.4119, 0.7309], ["N", 0.2244, 0.2979, 0.241], ["O", 0.0159, 0.2917, 0.4342], ["Zr", 0.9311, 0.1711, 0.5221], ["Sr", 0.5107, 0.8484, 0.2755], ["N", 0.1494, 0.0406, 0.2399], ["Zr", 0.6153, 0.5459, 0.8515], ["Sr", 0.7479, 0.8403, 0.18], ["Sr", 0.8922, 0.5776, 0.9936], ["Zr", 0.835, 0.348, 0.8124], ["Zr", 0.3232, 0.0821, 0.3039], ["O", 0.3119, 0.687, 0.0984], ["Sr", 0.6807, 0.8213, 0.9004], ["Sr", 0.5664, 0.0669, 0.0957], ["O", 0.1116, 0.8143, 0.3884], ["Sr", 0.0866, 0.4067, 0.1054], ["O", 0.1661, 0.3681, 0.7667], ["N", 0.7788, 0.1733, 0.4603], ["Sr", 0.8563, 0.6478, 0.3592], ["O", 0.7503, 0.4045, 0.2229], ["O", 0.062, 0.0089, 0.9326], ["N", 0.518, 0.6572, 0.9335], ["O", 0.2594, 0.557, 0.8415], ["Zr", 0.1709, 0.7184, 0.9935], ["Sr", 0.1469, 0.9855, 0.4999], ["Zr", 0.1007, 0.5174, 0.8062], ["O", 0.5649, 0.828, 0.4664], ["N", 0.0974, 0.8133, 0.114], ["Zr", 0.3704, 0.1837, 0.5401], ["Zr", 0.4239, 0.7669, 0.008], ["Sr", 0.3538, 0.4536, 0.3603], ["O", 0.5003, 0.855, 0.7116], ["O", 0.8339, 0.959, 0.9061], ["O", 0.6956, 0.2026, 0.1377], ["Sr", 0.2477, 0.7214, 0.281], ["Sr", 0.5712, 0.266, 0.8173], ["O", 0.7174, 0.6744, 0.5187], ["N", 0.7599, 0.2236, 0.8971], ["O", 0.0438, 0.772, 0.8834], ["O", 0.9865, 0.0646, 0.3946], ["O", 0.3421, 0.9174, 0.3418], ["O", 0.9194, 0.9715, 0.1305], ["O", 0.9649, 0.5136, 0.2304], ["Sr", 0.8174, 0.0627, 0.7453], ["O", 0.9307, 0.4978, 0.8084], ["Sr", 0.5951, 0.2768, 0.3003], ["Sr", 0.4166, 0.0271, 0.7727], ["O", 0.2616, 0.3679, 0.0043], ["Sr", 0.5875, 0.5376, 0.1455], ["N", 0.294, 0.8316, 0.9121], ["Sr", 0.4924, 0.4515, 0.6128], ["O", 0.4678, 0.4462, 0.8072], ["O", 0.4913, 0.6493, 0.5841], ["O", 0.4613, 0.3847, 0.1962], ["Sr", 0.8203, 0.0946, 0.2693], ["O", 0.7221, 0.9169, 0.6361], ["O", 0.0885, 0.5725, 0.6505], ["Zr", 0.0925, 0.1936, 0.3026], ["O", 0.8311, 0.7606, 0.0235], ["O", 0.3832, 0.2245, 0.8624], ["O", 0.6595, 0.6789, 0.279], ["N", 0.7001, 0.4654, 0.9799], ["Zr", 0.0359, 0.9063, 0.2489], ["O", 0.3367, 0.3536, 0.5456], ["N", 0.4521, 0.1529, 0.4039], ["Sr", 0.2224, 0.0006, 0.0504], ["O", 0.1948, 0.5777, 0.4353], ["O", 0.9198, 0.3551, 0.9831], ["Sr", 0.7306, 0.3567, 0.5402], ["O", 0.6451, 0.996, 0.2698], ["O", 0.2084, 0.7945, 0.6187], ["N", 0.3795, 0.1185, 0.1463], ["Zr", 0.8998, 0.3878, 0.3072], ["O", 0.5699, 0.4637, 0.4316], ["Zr", 0.1152, 0.693, 0.524], ["Zr", 0.3144, 0.3776, 0.8528], ["O", 0.9559, 0.7202, 0.531]]}, "run_times": ["r²SCAN and HSE06 on the channel's crystal in our DFT code (4 atoms): 11 s on 16 vCPUs (Intel Xeon).", "melt, quench and vibrations of the glass with PET-MAD, 6 runs (102 atoms): 795 to 1,786 s each on 4 vCPUs (AMD EPYC, Intel Xeon).", "r²SCAN relaxation of the glass in our DFT code, 6 runs (102 atoms): 245 to 1,471 s each on 16 vCPUs (AMD EPYC, Intel Xeon).", "levels of the glass in our DFT code, once with HSE06 and twice with dielectric-dependent PBE0, 6 runs (102 atoms): 294 to 560 s each on 16 vCPUs (AMD EPYC, Intel Xeon).", "melt and quench of the insulator on the channel with PET-MAD, 10 runs (285 atoms): 606 to 1,648 s each on 16 vCPUs (AMD EPYC, Intel Xeon).", "r²SCAN relaxation of the stack in our DFT code, 10 runs (375 atoms): 519 to 2,625 s each on 16 vCPUs (AMD EPYC, Intel Xeon)."]}